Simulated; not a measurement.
{"formula": "Rb3Ac3NpS8", "space_group": "R-3m", "property": "effective masses", "method": {"name": "r²SCAN+rVV10 without spin–orbit coupling or phonons, as the bare bands' conductivity masses, averaged over each edge's carriers at 300 K", "program": "The DFT code and BoltzTraP2 26.3.1", "known_error": "We have no test on magnets or on bands as narrow as its electrons', whose masses depend strongly on the functional, and whose real carriers often hop as small polarons."}, "notes": ["A carrier's mass is the harmonic mean over directions.", "The distance to the next band is the least at one k-point, among the states within 0.1 eV of the edge.", "A density-of-states mass is that of one band with both spins which would hold as many carriers.", "The moments are held in their order, which a real crystal may have lost at 300 K. Another order, even of nearly the same energy, can halve or double a heavy mass.", "Values are capped at 50 mₑ. A heavier mass is only rough, and the interpolation's noise can make it far too light.", "In reality an actinide's 5f bands are much changed by spin–orbit coupling and by correlation, which are left out, so the figures for any edge that is made of them are only a rough guide.", "Coordinates of k are in the reciprocal axes of the conventional cell.", "The remaining notes are on the crystal's structure and ground state.", "A partly filled 5f shell has several states in r²SCAN, and a calculation can end in one that is up to 0.1 eV per atom above the lowest, with another gap and another ranking of the magnetic orders.", "The ground state's moments on neptunium are the spins alone, without the orbital moments that spin–orbit coupling brings. The real moments on neptunium, and their order, may be quite different, or they may vanish.", "r²SCAN puts the filled 5f levels of neptunium too high and the empty ones too low, so the real gap may be much wider than r²SCAN's.", "With spin–orbit coupling a gap in r²SCAN+rVV10 is usually too narrow, so it needn't be nearer the real one than the gap without.", "r²SCAN+rVV10 can choose the wrong magnetic order, or give one to a crystal that really has none."], "caution": "Some of these results are doubtful; see the notes after them.", "structure": {"cell": {"a": 8.684, "c": 23.098}, "sites": [["Rb", "9d", 0.5, 0, 0.5], ["Ac", "9e", 0.5, 0, 0], ["Np", "3a", 0, 0, 0], ["S", "6c", 0, 0, 0.2642], ["S", "18h", 0.1531, 0.8469, 0.0642]], "relaxed_in": "r²SCAN+rVV10", "starting_structure": "a calculated one from the Alexandria database"}, "values": {"electron_mass_mₑ": 4.8, "electron_masses_by_direction_mₑ": {"in the ab plane": 3.2, "along c": "over 50"}, "electron_density_of_states_mass_mₑ": 7.3, "effective_density_of_conduction_states_at_300_K_per_cm3": 4.9e+20, "conduction_bottom_at": "zone-boundary point k = (0, 0.5, 1)", "distance_to_the_next_conduction_band_of_its_spin_eV": 0.02, "distance_to_the_conduction_bottom_of_the_other_spin_eV": 0.72, "hole_mass_mₑ": 2.2, "hole_masses_by_direction_mₑ": {"in the ab plane": 1.5, "along c": 13}, "hole_density_of_states_mass_mₑ": 1.4, "effective_density_of_valence_states_at_300_K_per_cm3": 4.2e+19, "valence_top_at": "Γ", "distance_to_the_next_valence_band_of_its_spin_eV": 0.07, "distance_to_the_valence_top_of_the_other_spin_eV": 0.76}, "ground_state": {"method": "r²SCAN+rVV10", "program": "dft", "energy_above_hull_meV_per_atom": 44, "magnetic_order": "ferromagnetic", "kind_of_order_is_decided_in_this_method": false}, "notes_on_the_results": {"notes": ["Electrons, whose edge lies at the zone-boundary point k = (0, 0.5, 1): 3.20 mₑ in the ab plane and 4500 along c, with a harmonic mean of 4.79. Their density-of-states mass, that of one band with both spins which would hold as many carriers as all their valleys do, is 7.29 mₑ. At the edge's own wavevector, the next band of its spin lies 0.19 eV higher. Among the states within 0.1 eV of the edge, that vertical distance falls to about 0.02 eV. The other spin's edge lies about 0.72 eV higher.", "The gap of these bands, 1.34 eV, is well under HSE06's, 2.71, so their edges may be other states than the real ones, or have other shapes.", "The remaining notes are on the crystal's structure and ground state.", "The magnetic order is undecided, since the lowest states are too close to rank with confidence."]}, "run_times": {"this_property": ["r²SCAN+rVV10 single point with band energies, 5 runs (15 atoms, 98 k-points, spin-polarised): from 47 s (bands at 19 k-points) to 3.0 min (bands at 320 k-points) on 16 vCPUs, summing to 8.2 min.", "BoltzTraP2, band interpolation and Boltzmann transport (15 atoms, 7 bands, 185 irreducible k-points): 3 s on 4 vCPUs (AMD EPYC).", "Together these used 2.2 vCPU-hours."]}}